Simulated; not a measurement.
{"formula": "Ge(TeO3)2", "space_group": "P2_1/c", "property": "point defect", "of": {"defect": "Pm on Te's site"}, "method": {"name": "HSE06 supercell at one k-point, with the atoms held where r²SCAN left them after a search in PBEsol, and corrected for its size, with the 4f electrons of Pm held in the core, as many as Pm³⁺ has", "program": "VASP 6.6.1, with our DFT code for the band gap and the permittivities, and pydefect 0.10.1 for the correction", "known_error": "This sort of defect wasn't checked systematically, but donors' levels deeper than 0.1 eV were 0.3 eV from measured ones on average, and anion vacancies' 0.5 eV; any level at which the 4f shell of Pm gains or loses an electron is missing, and so is any charge that needs one."}, "notes": ["Charges from +3 to −1 were calculated, in a supercell of 72 atoms whose images lie 10.5 Å apart. There, at one mean-value k-point, away from Γ, VASP relaxed 19 defect structures with PBEsol, and then, with r²SCAN, the best at each charge that the defect held. A relaxation stops, often at its first step in the second functional, once it is predicted to gain under 4 meV more in the first or 8 meV in the second, and that gain is counted. One that runs out of steps may have up to 50 meV left. The size correction (after Kumagai and Oba) uses a static permittivity of 7.6 to 9.2 by axis.", "Each charge's spin was chosen at a k-point that splits degenerate levels, and in PBEsol unless another came close there, so a higher one may be the true one. This Pm has no valence electron left to give once the defect's charge is −1, so at +1 the further holes are on the host's atoms. Only the nearest neighbours are listed, so longer bonds may be left out.", "The remaining notes are on the crystal's structure and ground state.", "The gap in r²SCAN is typically 20 to 30% too narrow, by our tests."], "caution": "Some of these results are doubtful; see the notes after them.", "structure": {"cell": {"a": 5.249, "b": 7.129, "c": 8.955, "beta": 124.51}, "sites": [["Ge", "2a", 0, 0, 0], ["Te", "4e", 0.3, 0.1565, 0.7804], ["O", "4e", 0.1867, 0.0877, 0.2383], ["O", "4e", 0.2742, 0.7076, 0.588], ["O", "4e", 0.2882, 0.1477, 0.9887]], "relaxed_in": "r²SCAN", "starting_structure": "a measured one from the Crystallography Open Database"}, "values": {"host_band_gap_eV": 5.38, "stable_charges": [2, 1, -1], "further_charges_may_be_stable": true, "transition_levels": [{"charges": "+2/+1", "above_valence_band_eV": 1.36, "below_conduction_band_eV": 4.02}, {"charges": "+1/-1", "above_valence_band_eV": 1.71, "below_conduction_band_eV": 3.66}]}, "ground_state": {"method": "r²SCAN", "program": "our DFT code", "energy_above_hull_meV_per_atom": 0, "magnetic_order": "none"}, "notes_on_the_results": {"notes": ["VASP then ran HSE06 on five of the defect's structures and on the perfect cell, with the atoms held. Those are the states that were stable in r²SCAN or might become so, and the hybrid hasn't tested any other charge. The valence-band top is the perfect cell's highest level, moved by r²SCAN's step from its k-point to the true top, and the gap of 5.4 eV is HSE06's by our DFT code. These values leave out spin–orbit coupling, which narrows the ground state's gap by 0.09 eV.", "A charge of +3 isn't counted, since in r²SCAN the last carrier at +3 lies on the host, and is repelled by the defect.", "As the Fermi level rises through the gap, the defect's charge seems to go from +3 to +2, then +1, then −1. (+3/+2) isn't settled, and came out 0.49 eV above the valence-band top and 4.88 eV below the conduction-band bottom. (+2/+1) lies 1.36 eV above the valence-band top and 4.02 eV below the conduction-band bottom. (+1/−1) lies 1.71 eV above the valence-band top and 3.66 eV below the conduction-band bottom. It takes more than one electron at once (negative U), and there the charge 0 lies 0.19 eV higher.", "Counting from the valence-band top, the study from r²SCAN's energies, in the same gap, has (+3/+2) at 0.57 eV; (+2/+1) at 1.29 eV; (+1/−1) at 1.63 eV. Not all of that study's levels are settled.", "At a charge of −1, it has 3 O at 2.19 to 2.28 Å, where Te had 3 O at 1.89 Å. At a charge of +1, it has 5 O at 2.28 to 2.55 Å, where Te had 3 O at 1.89 Å, and lies 0.7 Å off the site, and one O atom has moved 1.0 Å off its site, and two O have formed a bond of 1.46 Å. At a charge of +2, with one unpaired electron and 94% of the atoms' spin on two O, it has 6 O at 2.25 to 2.60 Å, where Te had 3 O at 1.89 Å, and lies 1.0 Å off the site, and one O atom has moved 1.1 Å off its site, and two O have formed a bond of 1.34 Å. At a charge of +3, with two unpaired electrons and 93% of the atoms' spin on two O, it has 6 O at 2.22 to 2.68 Å, where Te had 3 O at 1.89 Å (of which 1 O is now 3.04 Å away), and lies 1.1 Å off the site, and one O atom has moved 1.4 Å off its site, and two O have formed a bond of 1.26 Å.", "At a charge of +3, HSE06 leaves a force of 2.5 eV/Å, net of any in the perfect cell, on an atom, so that state might gain up to some tenths of an eV by relaxing.", "At a charge of +3 at least one starting structure didn't settle, or rearranged the whole cell, and is left out. The 4f electrons of Pm are held in the core, so any band edge, level or trapping that they would bring is left out.", "HSE06 often makes so wide a gap too narrow, by a few tenths of an eV or, in the widest, by over 2 eV, so levels may lie further from one edge or both than is given, and one just inside the true gap may be missed."]}, "run_times": {"this_property": ["Our DFT code, r²SCAN single point (18 atoms, 36 k-points): 9 s on 4 vCPUs (AMD EPYC).", "Our DFT code, HSE06 single point with band energies (18 atoms, 24 k-points, bands at 4 k-points): 73 s on 16 vCPUs (AMD EPYC).", "Our DFT code, r²SCAN single point with band energies (18 atoms, 64 k-points, bands at 4 k-points): 19 s on 4 vCPUs (AMD EPYC).", "Our DFT code, r²SCAN DFPT Γ-point phonons, permittivity and Born charges with their ground state (18 atoms, 36 k-points, further k-points of its own for the field's response): 38 s on 16 vCPUs (AMD EPYC).", "pydefect, finite-size charge corrections, 25 runs: 2 to 3 s each on 4 vCPUs, summing to 54 s.", "Its runs, timed or not, include those on the perfect crystal, and the semilocal search for the defect's structures."]}}